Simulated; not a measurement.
{"formula": "Rb3KS2", "space_group": "P-4m2", "property": "lattice thermal conductivity", "of": {"temperature_K": 300}, "method": {"name": "the phonons' Boltzmann equation with three-phonon, four-phonon and isotope scattering, and wave-like tunnelling between branches, on forces from r²SCAN+rVV10", "program": "The DFT code, phono3py 4.13 and FourPhonon 1.3, with our own scripts for the force constants", "known_error": "In our test of r²SCAN near 300 K on 7 crystals with such strongly damped phonons, it was typically a factor of 1.4 from the measured value, and mostly too low."}, "notes": ["Rb and K are ordered here on sites with like surroundings, over which a real sample may mix them at random. The conductivity is the ordered model's. Scattering by disorder is left out, so the disordered alloy's may be several times lower, above all where it mixes unlike masses.", "The conductivity is a mean over directions, for the perfect lattice as it is at 0 K, whether or not that survives to this temperature.", "The force constants were fitted to the forces in 156 randomly displaced supercells, with Born charges found by perturbation theory with r²SCAN.", "The strongest bonds set the cubic forces' share, which says little of a loosely held atom.", "The carriers' medians are weighted by the heat that each mode carries, and that of the free path needn't be the product of the other two. These medians follow whichever modes still carry the heat, so more scattering can raise them.", "Branches are counted from the lowest at each wavevector.", "The phonons' mesh has 2,025 wavevectors, and a listed mode's share of the heat is that of all its equivalent wavevectors together. The modes nearest Γ also stand for the longer waves that the mesh misses, so their shares, and those of the lowest frequencies, depend on the mesh.", "Tunnelling between branches is in the conductivity, and is left out of the shares of the heat and of the medians.", "An element's sites are numbered in the order in which the structure lists them.", "Wavevectors q are in the reciprocal axes of the conventional cell.", "The remaining notes are on the crystal's structure and ground state.", "The gap in r²SCAN+rVV10 is typically 20 to 30% too narrow, by our tests."], "caution": "Some of these results are doubtful; see the notes after them.", "structure": {"cell": {"a": 5.394, "c": 7.625}, "sites": [["Rb", "1a", 0, 0, 0], ["Rb", "1b", 0.5, 0.5, 0], ["Rb", "1c", 0.5, 0.5, 0.5], ["K", "1d", 0, 0, 0.5], ["S", "2g", 0, 0.5, 0.256]], "relaxed_in": "r²SCAN+rVV10", "starting_structure": "a calculated one from the Open Quantum Materials Database"}, "values": {"conductivity_W_per_m_K": 2.0, "conductivity_by_axis_W_per_m_K": {"a": 2.1, "b": 2.1, "c": 1.9}, "isotopically_pure_conductivity_W_per_m_K": 2.0, "conductivity_in_100_nm_grains_W_per_m_K": 1.4, "conductivity_by_axis_within_one_100_nm_grain_W_per_m_K": {"a": 1.4, "b": 1.4, "c": 1.3}, "frequency_below_which_heat_is_carried_in_100_nm_grains_cm-1": {"50%": 40, "90%": 72}, "percent_of_heat_by_the_lowest_three_branches_in_100_nm_grains": 77, "lattice_thermal_diffusivity_mm2_per_s": 1.8, "isochoric_heat_capacity_MJ_per_m3_K": 1.09, "heat_carriers": {"median_free_path_nm": 31, "median_speed_km_per_s": 1.7, "median_lifetime_ps": 16, "percent_of_heat_capacity_that_carries_half_the_heat": 1.4}, "frequency_below_which_heat_is_carried_cm-1": {"50%": 31, "90%": 66}, "percent_of_heat_by_frequency_cm-1": {"0 to 10": 7, "10 to 20": 22, "20 to 30": 18, "30 to 40": 17, "40 to 50": 14, "50 to 60": 9, "60 to 70": 5, "70 to 80": 3, "over 80": 4}, "percent_of_heat_by_branch": {"1": 21, "2": 40, "3": 23, "4": 3, "5": 5, "6": 2, "7 to 18": 6}, "modes_that_carry_the_most_heat": [{"branch": 2, "at": "q = (1/15, 0, 0)", "equivalent_wavevectors": 4, "frequency_cm-1": 8, "speed_km_per_s": 1.9, "lifetime_ps": 370, "percent_of_heat": 4.2}, {"branch": 3, "at": "q = (1/15, 0, 0)", "equivalent_wavevectors": 4, "frequency_cm-1": 14, "speed_km_per_s": 3.3, "lifetime_ps": 96, "percent_of_heat": 3.4}, {"branch": 2, "at": "q = (1/15, 0, 1/9)", "equivalent_wavevectors": 8, "frequency_cm-1": 12, "speed_km_per_s": 1.8, "lifetime_ps": 140, "percent_of_heat": 3.0}, {"branch": 2, "at": "q = (1/15, 1/15, 1/9)", "equivalent_wavevectors": 8, "frequency_cm-1": 14, "speed_km_per_s": 1.8, "lifetime_ps": 130, "percent_of_heat": 2.5}, {"branch": 3, "at": "q = (0, 0, 1/9)", "equivalent_wavevectors": 2, "frequency_cm-1": 17, "speed_km_per_s": 3.4, "lifetime_ps": 89, "percent_of_heat": 2.1}, {"branch": 3, "at": "q = (1/15, 0, 1/9)", "equivalent_wavevectors": 8, "frequency_cm-1": 21, "speed_km_per_s": 3.2, "lifetime_ps": 31, "percent_of_heat": 2.1}, {"branch": 3, "at": "q = (1/15, 1/15, 0)", "equivalent_wavevectors": 4, "frequency_cm-1": 20, "speed_km_per_s": 3.4, "lifetime_ps": 46, "percent_of_heat": 1.6}, {"branch": 2, "at": "q = (2/15, 1/15, 2/9)", "equivalent_wavevectors": 16, "frequency_cm-1": 24, "speed_km_per_s": 1.7, "lifetime_ps": 58, "percent_of_heat": 1.5}], "heat_capacity_weighted_anharmonic_linewidth_percent_of_frequency": 4.1, "cubic_forces_at_classical_thermal_displacements_percent_of_harmonic": 28, "four_phonon_percent_of_heat_carrying_phonons_scattering": 12, "tunnelling_percent_of_conductivity": 5}, "ground_state": {"method": "r²SCAN+rVV10", "program": "dft", "energy_above_hull_meV_per_atom": 17, "magnetic_order": "none"}, "notes_on_the_results": {"notes": ["The conductivity would be 13% higher without four-phonon scattering, and 3% lower in the relaxation-time approximation.", "Our own correction for the longest sound waves, which phono3py's mesh samples poorly, gives 9% of the conductivity.", "The grains' walls are taken to scatter every phonon. The conductivity in grains includes 0.10 W/(m K) of tunnelling, which was calculated again with the walls' scattering added to the modes' widths. The values by axis within one grain include tunnelling.", "Tunnelling isn't calculated again for the mean values without four-phonon scattering and with one isotope of each element, but is held at 0.10 W/(m K).", "By the fitted force constants, the lowest optical mode at Γ is 57 cm⁻¹, moving the atoms mostly along c, with 87% of its kinetic energy on Rb (43% on Rb1 and 27% on Rb2) and 13% on K; and the lowest mode of the waves that double the cell, at Z, is 32 cm⁻¹, moving the atoms mostly perpendicular to c, with 83% of its kinetic energy on Rb (37% on Rb2 and 31% on Rb3) and 13% on S. Under 40 cm⁻¹ the fit can be off by tens of cm⁻¹, and can hide a weak instability. A mode can be low because its atoms are heavy, so these shares needn't show which atom is held most loosely.", "At 300 K its phonons are strongly damped. Heat then also shifts their frequencies, which is left out, and can change the value by a third or more.", "A separate calculation of its harmonic spectrum, by frozen waves, found no imaginary mode at its own wavevectors."]}, "run_times": {"this_property": ["Drawing of randomly displaced supercells: 1 s on 4 vCPUs (AMD EPYC).", "r²SCAN+rVV10 single point, 92 runs: from 4 s (18 atoms, 3×3×3 k-mesh) to 25 s (30 atoms, 12 k-points) on 16 vCPUs, summing to 16 min.", "r²SCAN+rVV10 single point, 68 runs: from 19 s (18 atoms, 9 k-points) to 29 s (24 atoms, 2×2×2 k-mesh) on 4 vCPUs (Intel Xeon), summing to 26 min.", "r²SCAN DFPT permittivity and Born charges with their ground state (6 atoms, 64 k-points, further k-points of its own for the field's response): 26 s on 4 vCPUs (Intel Xeon).", "phono3py and FourPhonon, phonon Boltzmann transport with three-phonon scattering and randomly sampled four-phonon processes, after a fit of force constants to given forces (6 atoms, 2,025 three-phonon q-points): 4.3 min on 16 vCPUs (AMD EPYC).", "Together these used 7.2 vCPU-hours."]}}